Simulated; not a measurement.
{"formula": "Tl5TaS4Cl2", "space_group": "Amm2", "property": "effective masses", "method": {"name": "r²SCAN+rVV10 without spin–orbit coupling or phonons, as the bare bands' conductivity masses, averaged over each edge's carriers at 300 K", "program": "The DFT code and BoltzTraP2 26.3.1", "known_error": "Without spin–orbit coupling, masses in compounds of Tl, Pb, Bi, Po or At can be far off, and in our tests on two lead chalcogenides were about four times the measured ones or more."}, "notes": ["A carrier's mass is the harmonic mean over directions.", "The distance to the next band is the least at one k-point, among the states within 0.1 eV of the edge.", "Spin–orbit coupling on its heavy atoms can change the masses markedly.", "Coordinates of k are in the reciprocal axes of the conventional cell.", "The remaining notes are on the crystal's structure and ground state.", "The gap in r²SCAN+rVV10 is typically 20 to 30% too narrow, by our tests.", "With spin–orbit coupling a gap in r²SCAN+rVV10 is usually too narrow, so it needn't be nearer the real one than the gap without."], "values": {"electron_mass_mₑ": 0.89, "electron_masses_by_direction_mₑ": {"along b": 0.69, "along a": 1.0, "along c": 1.1}, "electron_density_of_states_mass_mₑ": 1.2, "effective_density_of_conduction_states_at_300_K_per_cm3": 3.5e+19, "conduction_bottom_at": "near k = (0, 0, 0.75)", "distance_to_the_next_conduction_band_eV": 0.24, "hole_mass_mₑ": 0.59, "hole_masses_by_direction_mₑ": {"along a": 0.52, "along b": 0.57, "along c": 0.69}, "hole_density_of_states_mass_mₑ": 0.56, "effective_density_of_valence_states_at_300_K_per_cm3": 1.1e+19, "valence_top_at": "zone-boundary point k = (0.5, 1, 0)", "distance_to_the_next_valence_band_eV": 0.61}, "structure": {"cell": {"a": 9.634, "b": 9.829, "c": 7.782}, "sites": [["Tl", "2a", 0, 0, 0], ["Tl", "8f", 0.2582, 0.1895, 0.4969], ["Ta", "2b", 0.5, 0, 0.9562], ["S", "4c", 0.3043, 0, 0.1196], ["S", "4e", 0.5, 0.19, 0.7894], ["Cl", "4d", 0, 0.2482, 0.7546]], "relaxed_in": "r²SCAN+rVV10", "starting_structure": "a calculated one from the Alexandria database"}, "ground_state": {"method": "r²SCAN+rVV10", "program": "dft", "energy_above_hull_meV_per_atom": 49, "magnetic_order": "none"}, "run_times": {"this_property": ["r²SCAN+rVV10 single point with band energies, 5 runs (12 atoms, 32 k-points): from 9 s (bands at 32 k-points) to 39 s (bands at 320 k-points) on 16 vCPUs, summing to 1.8 min.", "BoltzTraP2, band interpolation and Boltzmann transport (12 atoms, 4 bands, 453 irreducible k-points): 4 s on 4 vCPUs (AMD EPYC).", "Together these used 30 vCPU-minutes."]}}